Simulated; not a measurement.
{"formula": "CoP2", "space_group": "P2_1/c", "property": "point defect", "of": {"defect": "As on P's site", "site": ["P", "4e", 0.3424, 0.6262, 0.1327]}, "method": {"name": "r²SCAN supercell at one k-point, searched from several starting structures in PBEsol, corrected for its size, and set against HSE06's band edges", "program": "VASP 6.6.1, with our DFT code for the band edges and the permittivity, and pydefect 0.10.1 for the correction"}, "notes": ["Aligned by the mean electrostatic potential, HSE06's valence-band top lies 0.35 eV below r²SCAN's, and its conduction-band bottom 0.12 eV below r²SCAN's, whose gap is 0.54 eV with the supercell's settings. Unless it is said below, a deep level stays put while those edges move, so its depth changes by that edge's shift.", "An electron that might trap itself beside it wasn't sought. Only the nearest neighbours are listed, so longer bonds may be left out. HSE06 may make the gap of a non-magnetic compound of Co far too wide, as it does pyrite's by over 1 eV, so levels may lie nearer one edge or both than is given. The edges' error also passes into the formation energies of charged states, and of those with a shallow or localised carrier."], "caution": "The crystal's structure or ground state is in some doubt; see the notes after the results.", "values": {"host_band_gap_eV": 0.77, "stable_charges": [0], "transition_levels": [], "formation_energy_with_fermi_level_at_valence_band_top_eV": {"0": 0.11}, "formation_energy_with_fermi_level_in_mid_gap_eV": 0.11, "growth_for_these_energies": {"favours_the_defect": "most", "chemical_potentials_from_elements_at_0_K_eV": {"As": -0.22, "P": -0.53}, "in_equilibrium_with": ["solid CoAsP from Alexandria"]}}, "structure": {"cell": {"a": 5.519, "b": 5.523, "c": 5.586, "beta": 114.34}, "sites": [["Co", "4e", 0.2279, 0.0019, 0.2123], ["P", "4e", 0.1607, 0.1279, 0.8187], ["P", "4e", 0.3424, 0.6262, 0.1327]], "relaxed_in": "r²SCAN", "starting_structure": "a measured one from the Crystallography Open Database"}, "ground_state": {"method": "r²SCAN", "program": "our DFT code", "energy_above_hull_meV_per_atom": 0, "magnetic_order": "none"}, "notes_on_the_results": {"notes": ["Charges from +2 to −2 were calculated, in a supercell of 72 atoms whose images lie 10.2 Å apart. There, at one mean-value k-point, away from Γ, VASP relaxed 16 defect structures with PBEsol, and then, with r²SCAN, the best at each charge that the defect held. A relaxation stops, often at its first step in the second functional, once it is predicted to gain under 4 meV more in the first or 8 meV in the second, and that gain is counted. One that runs out of steps may have up to 50 meV left. The size correction (after Kumagai and Oba) uses a static permittivity of 27 to 34 by axis. Of two sites it is on the one that is lowest at a charge of 0, by 0.18 eV in PBEsol. Its other charges were started only there, and on another site its levels may differ.", "The defect is neutral at every Fermi level, with no level in the gap.", "At a charge of 0, it has 1 P at 2.30 Å and 3 Co at 2.31 to 2.34 Å, where P had 1 P at 2.22 Å and 3 Co at 2.27 Å.", "The remaining notes are on the crystal's structure and ground state.", "Learned potentials relaxed some other structures of this formula and put them higher, and DFT didn't calculate them, so one may still be lower.", "At its size, the gap in r²SCAN is typically 20 to 40% too narrow, by our tests, and can be under half the real one."], "on_the_method": {"known_error": "This sort of defect wasn't checked systematically, but donors' levels deeper than 0.1 eV were 0.4 eV from measured ones on average, and anion vacancies' 0.6 eV; formation energies were 0.5 eV off for Schottky and Frenkel pairs, nearly all in halides, and a like calculation of neutral oxygen vacancies was 0.8 eV off."}}, "run_times": {"this_property": ["Our DFT code, r²SCAN single point (12 atoms, 60 k-points): 7 s on 4 vCPUs (AMD EPYC).", "Our DFT code, HSE06 single point with band energies (12 atoms, 90 k-points, bands at 9 k-points): 2.9 min on 16 vCPUs (AMD EPYC).", "Our DFT code, r²SCAN single point with band energies (12 atoms, 144 k-points, bands at 4 k-points): 14 s on 4 vCPUs (AMD EPYC).", "Our DFT code, r²SCAN DFPT Γ-point phonons, permittivity and Born charges with their ground state (12 atoms, 252 k-points, further k-points of its own for the field's response): 74 s on 16 vCPUs (AMD EPYC).", "pydefect, finite-size charge corrections, 12 runs: 2 to 3 s each on 4 vCPUs (AMD EPYC), summing to 25 s.", "Its runs, timed or not, include those on the perfect crystal, and any on an element, but not those behind its hull of competing phases."]}}